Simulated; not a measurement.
{"formula": "In2Te3", "space_group": "I4_1md", "property": "point defect", "of": {"defect": "Mg on In's site"}, "method": {"name": "DD-RSH-CAM supercell at one k-point, with the atoms held where r²SCAN+rVV10 left them after a search in PBEsol, and corrected for its size", "program": "VASP 6.6.1, with our DFT code for the band gap and the permittivities, and pydefect 0.10.1 for the correction", "known_error": "Four deep acceptors' levels were 0.4 to 1.2 eV deeper than measured."}, "notes": ["Charges from +1 to −1 were calculated, in a supercell of 50 atoms whose images lie 12.4 Å apart. There, at one mean-value k-point, away from Γ, VASP relaxed ten defect structures with PBEsol, and then, with r²SCAN+rVV10, the best at each charge that the defect held. A relaxation stops, often at its first step in the second functional, once it is predicted to gain under 4 meV more in the first or 8 meV in the second, and that gain is counted. One that runs out of steps may have up to 50 meV left. The size correction (after Kumagai and Oba) uses a static permittivity of 8.1 to 9.8 by axis.", "VASP then ran DD-RSH-CAM on four of the defect's structures and on the perfect cell, with the atoms held. Those are the states that were stable in r²SCAN or might become so, and the hybrid hasn't tested any other charge. The valence-band top is the perfect cell's highest level, moved by r²SCAN's step from its k-point to the true top, and the gap of 2.3 eV is DD-RSH-CAM's by our DFT code. These values leave out spin–orbit coupling, which narrows the ground state's gap by 0.21 eV. DD-RSH-CAM's share of exact exchange falls from 100% at short range to 15% at long range, which is the inverse of the crystal's electronic permittivity, and is half way between at 0.4 Å.", "This Mg has no valence electron left to give once the defect's charge is −1, so at +1 the further holes are on the host's atoms. Only the nearest neighbours are listed, so longer bonds may be left out.", "The remaining notes are on the crystal's structure and ground state.", "The gap in r²SCAN+rVV10 is typically 20 to 30% too narrow, by our tests.", "With spin–orbit coupling a gap in r²SCAN+rVV10 is usually too narrow, so it needn't be nearer the real one than the gap without."], "caution": "Some of these results are doubtful; see the notes after them.", "structure": {"cell": {"a": 8.071, "c": 12.424}, "sites": [["In", "8b", 0, 0.2342, 0], ["Te", "4a", 0, 0, 0.6119], ["Te", "8b", 0, 0.2385, 0.2251]], "relaxed_in": "r²SCAN+rVV10", "starting_structure": "a calculated one from the Alexandria database"}, "values": {"host_band_gap_eV": 2.31, "stable_charges": [1, -1], "further_charges_may_be_stable": true, "transition_levels": [{"charges": "+1/-1", "above_valence_band_eV": 0.33, "below_conduction_band_eV": 1.98}]}, "ground_state": {"method": "r²SCAN+rVV10", "program": "our DFT code", "energy_above_hull_meV_per_atom": 39, "magnetic_order": "none"}, "notes_on_the_results": {"notes": ["As the Fermi level rises through the gap, the defect's charge goes from +1 to −1. (+1/−1) lies 0.33 eV above the valence-band top and 1.98 eV below the conduction-band bottom. It takes more than one electron at once, but there the charge 0 lies 0.04 eV higher, so near that a negative U isn't shown.", "Counting from the valence-band top, the study from r²SCAN+rVV10's energies, in HSE06's gap of 1.9 eV, has (0/−1) at 0.31 eV. That puts (0/−1) 1.60 eV below HSE06's conduction-band bottom. That study's energy at a charge of 0 isn't plain r²SCAN's, whose self-interaction tends to spread a carrier. The trapped hole's energy is taken from its orbital, as calculated in the same structure without that carrier.", "At a charge of −1, it has 4 Te at 2.74 to 2.85 Å, where In had 4 Te at 2.75 to 2.85 Å. At a charge of +1, it has 4 Te at 2.67 to 2.84 Å, where In had 4 Te at 2.75 to 2.85 Å, and lies 0.8 Å off the site, and one Te atom has moved 1.4 Å off its site, and two Te have formed a bond of 2.83 Å.", "With self-interaction taken out, the study in r²SCAN traps a hole 0.31 eV from the valence-band top, at a charge of 0. Methods can differ by half an eV or more on such a carrier, even on one structure.", "No starting structure put a second hole into the first one's distortion, so a state with two may lie lower than any here, which would deepen its level or add one.", "The remaining notes are on the crystal's structure and ground state.", "The crystal lies 39 meV per atom above another structure of this formula, one from our own calculations in space group Cc."]}, "run_times": {"this_property": ["Our DFT code, r²SCAN DFPT permittivity and Born charges with their ground state (10 atoms, 75 k-points, further k-points of its own for the field's response): 66 s on 16 vCPUs (AMD EPYC).", "Our DFT code, RPA@r²SCAN dielectric matrix at one q-point with its ground state (10 atoms, 1 k-point, 1,688 empty bands, 150 eV screening cutoff): 46 s on 16 vCPUs (Intel Xeon).", "Our DFT code, DD-RSH-CAM single point (10 atoms, 75 k-points): 1.9 min on 16 vCPUs (AMD EPYC).", "Our DFT code, DD-RSH-CAM's screened stand-in single point with band energies (10 atoms, 75 k-points, bands at 1 k-point): 3.0 min on 16 vCPUs (AMD EPYC).", "Our DFT code, r²SCAN single point, 2 runs (10 atoms): 11 s (3×3×3 k-mesh) and 19 s (5×5×5 k-mesh) on 4 vCPUs (AMD EPYC).", "Our DFT code, r²SCAN single point with band energies, 2 runs (10 atoms, 3×3×3 k-mesh): 14 s (bands at 8 k-points) and 30 s (bands at 37 k-points) on 4 vCPUs (AMD EPYC).", "Our DFT code, HSE06 single point with band energies (10 atoms, 3×3×3 k-mesh, bands at 1 k-point): 50 s on 16 vCPUs (AMD EPYC).", "Our DFT code, r²SCAN single point with band energies (10 atoms, 75 k-points, bands at 4 k-points): 13 s on 4 vCPUs (AMD EPYC).", "Our DFT code, r²SCAN DFPT Γ-point phonons, permittivity and Born charges with their ground state (10 atoms, 75 k-points, further k-points of its own for the field's response): 72 s on 16 vCPUs (AMD EPYC).", "pydefect, finite-size charge corrections, 17 runs: 2 to 4 s each on 4 vCPUs, summing to 46 s.", "Its runs, timed or not, include those on the perfect crystal, and the semilocal search for the defect's structures."]}}